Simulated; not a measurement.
{"formula": "K2AgCuCl5", "space_group": "Cmc2_1", "property": "orbital make-up of the electronic states", "method": {"name": "r²SCAN+U+rVV10 (U = 3 eV on Cu), with Löwdin's projections of the states", "program": "our DFT code", "known_error": "In our tests on eleven compounds of Cr to Ni, VASP's U, which acts on other orbitals than our DFT code's, gave the d states 1 to 9 points more of the valence edge, in one made the lowest empty state another band's, and moved the d states' centre up by up to 0.4 eV and the anion's p down by up to 0.6 in the five where those were compared, while another choice of orbitals often changes a share by 10 to 60% of itself."}, "notes": ["Our DFT code projects the states on free atoms' orbitals, made orthogonal by Löwdin's method, and our own script averages over energy, so counts and shares are approximate.", "A shell's centre is the mean energy of the middle 80% of its filled states, over all its element's atoms, and its marks are the means around their 10% and 90% points. Its count includes its share of the bonds, so a formally empty shell has one too.", "Energies are from the Fermi level, and states are counted down to −12 eV, or −17 for K 3p and Cl 3p. A shell may have gaps between its marks, so its centre is a mean and needn't be a level. Weight in a distant band can pull a mark far out, and the centre too.", "The U lowers the filled states of the shell that it acts on and raises the empty ones, so these figures depend on its size.", "Densities of states are of both spins, and are converged to about 5%, except beside narrow peaks and in dips. Those at the Fermi level are averaged over about 0.1 eV, so beside a steep edge they take in its tail.", "The empty d shell of K isn't projected on, though those of Ca, Sr and Ba are. So the other atoms' figures take in part of that weight, and can read up to about a fifth higher than they would beside one of those three.", "The rest of the states lies in shells that aren't named, such as most elements' outer s, or in no orbital, as between the atoms. Most metals' empty p shells aren't projected on, so their neighbours' counts and shares take in part of that weight.", "The remaining notes are on the crystal's structure and ground state.", "r²SCAN+U+rVV10 can choose the wrong magnetic order, or give one to a crystal that really has none."], "caution": "The crystal's structure or ground state is in some doubt; see the notes after the results.", "structure": {"cell": {"a": 4.021, "b": 17.986, "c": 12.216}, "sites": [["K", "4a", 0, 0.1296, 0], ["K", "4a", 0, 0.1207, 0.3671], ["Ag", "4a", 0, 0.2119, 0.7018], ["Cu", "4a", 0, 0.4447, 0.1142], ["Cl", "4a", 0, 0.0386, 0.6945], ["Cl", "4a", 0, 0.2959, 0.3371], ["Cl", "4a", 0, 0.3137, 0.0584], ["Cl", "4a", 0, 0.358, 0.6846], ["Cl", "4a", 0, 0.5008, 0.951]], "relaxed_in": "r²SCAN+U+rVV10 (U = 3 eV on Cu)", "starting_structure": "a calculated one from the Alexandria database"}, "values": {"filled_shells": {"K 3p": {"electrons_per_atom": 6.0, "centre_eV": -11.91, "lower_mark_eV": -12.0, "upper_mark_eV": -11.8}, "Ag 4d": {"electrons_per_atom": 9.8, "centre_eV": -2.21, "lower_mark_eV": -3.7, "upper_mark_eV": -0.4}, "Cu 3d": {"electrons_per_atom": 9.5, "centre_eV": -2.95, "lower_mark_eV": -4.5, "upper_mark_eV": -1.1}, "Cl 3p": {"electrons_per_atom": 5.6, "centre_eV": -2.29, "lower_mark_eV": -4.1, "upper_mark_eV": -0.7}}, "states_at_the_fermi_level_per_eV_per_atom": 0.4, "mean_states_per_eV_per_atom_in_ranges_from_the_fermi_level": {"−1.5 to 0 eV": 1.0, "−0.3 to 0 eV": 0.95, "0 to 0.3 eV": 0.26, "0 to 1.5 eV": 0.074}, "shares_at_the_fermi_level_percent": {"Cl 3p": 48, "Ag 4d": 29, "Cu 3d": 20, "the rest": 2}, "states_at_the_fermi_level_per_eV_per_atom_of_its_element": {"Ag 4d": 1.05, "Cu 3d": 0.73, "Cl 3p": 0.35}}, "ground_state": {"method": "r²SCAN+U+rVV10", "program": "our DFT code", "energy_above_hull_meV_per_atom": 50, "magnetic_order": "antiferromagnetic", "kind_of_order_is_decided_in_this_method": false}, "notes_on_the_results": {"notes": ["Within 1.5 eV of the Fermi level the density of states, per eV and atom and averaged over about 0.1 eV, is highest (1.81) at −1.15 eV. Within 1.5 eV of the Fermi level it is lowest (0.000) at the upper end of that range.", "The remaining notes are on the crystal's structure and ground state.", "The crystal's relaxation moved far from the starting structure.", "The magnetic order is undecided, since the lowest states are too close to rank with confidence.", "The electrons with a U may settle in several states, and this is the lowest that a search found in this cell.", "The crystal comes out as a metal with its U, which suits insulators: a U favours moments, and an order of charges or orbitals that would open a gap can be missed."]}, "run_times": {"this_property": ["Our DFT code, r²SCAN+U+rVV10 single point with density of states (36 atoms, 81 k-points, 384-point k-mesh for the density of states, spin-polarised): 14 min on 16 vCPUs (Intel Xeon)."]}}